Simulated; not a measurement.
{"formula": "C4H3O2N2I", "space_group": "P2_1", "property": "orbital make-up of the electronic states", "method": {"name": "r²SCAN+rVV10, with Löwdin's projections of the states", "program": "our DFT code", "known_error": "In our tests on 61 crystals, our DFT code and VASP agreed within 0.05 eV on a centre and 1 point on a share nine times in ten, but another choice of orbitals often changes a share by 10 to 60% of itself, and typically moves a centre by 0.1 eV, or by 0.3 for an early metal's d and 0.7 for a metal's p."}, "notes": ["Our DFT code projects the states on free atoms' orbitals, made orthogonal by Löwdin's method, and our own script averages over energy, so counts and shares are approximate.", "A shell's centre is the mean energy of the middle 80% of its filled states, over all its element's atoms, and its marks are the means around their 10% and 90% points. Its count includes its share of the bonds, so a formally empty shell has one too.", "Energies are from the valence-band top, and states are counted down to −12 eV. A shell may have gaps between its marks, so its centre is a mean and needn't be a level. Weight in a distant band can pull a mark far out, and the centre too.", "The shares of the highest filled and the lowest empty state are means over any states that are degenerate with them. Those within 0.3 eV can differ, since a flatter band nearby can outweigh that state.", "The rest of the states lies in shells that aren't named, such as most elements' outer s, or in no orbital, as between the atoms.", "These states are calculated without spin–orbit coupling, which would split I 5p.", "The remaining notes are on the crystal's structure and ground state.", "In a crystal of molecules, the gap in r²SCAN+rVV10 was typically 35 to 45% narrower than by G₀W₀ in our tests."], "caution": "Some of these results are doubtful; see the notes after them.", "values": {"filled_shells": {"C 2p": {"electrons_per_atom": 2.1, "centre_eV": -5.87, "lower_mark_eV": -9.5, "upper_mark_eV": -1.8}, "H 1s": {"electrons_per_atom": 0.5, "centre_eV": -7.41, "lower_mark_eV": -10.2, "upper_mark_eV": -4.7}, "O 2p": {"electrons_per_atom": 4.7, "centre_eV": -3.43, "lower_mark_eV": -7.0, "upper_mark_eV": -1.2}, "N 2p": {"electrons_per_atom": 3.5, "centre_eV": -6.03, "lower_mark_eV": -10.6, "upper_mark_eV": -1.6}, "I 5p": {"electrons_per_atom": 4.9, "centre_eV": -1.69, "lower_mark_eV": -4.4, "upper_mark_eV": -0.2}}, "shares_within_0.3_eV_of_the_valence_band_top_percent": {"I 5p": 48, "C 2p": 27, "O 2p": 13, "N 2p": 10, "the rest": 1}, "shares_within_0.3_eV_of_the_conduction_band_bottom_percent": {"C 2p": 64, "N 2p": 16, "O 2p": 11, "I 5p": 2, "the rest": 7}, "shares_of_the_highest_filled_state_percent": {"I 5p": 44, "C 2p": 30, "O 2p": 15, "N 2p": 10, "the rest": 1}, "shares_of_the_lowest_empty_state_percent": {"C 2p": 61, "N 2p": 14, "O 2p": 11, "I 5p": 5, "H 1s": 1, "the rest": 8}}, "structure": {"cell": {"a": 4.794, "b": 4.445, "c": 13.972, "beta": 93.55}, "sites": [["C", "2a", 0.0347, 0, 0.2435], ["C", "2a", 0.2062, 0.9364, 0.0874], ["C", "2a", 0.2269, 0.2148, 0.2681], ["C", "2a", 0.4143, 0.3162, 0.1981], ["H", "2a", 0.1178, 0.4178, 0.7088], ["H", "2a", 0.1239, 0.2038, 0.8575], ["H", "2a", 0.5242, 0.2279, 0.0609], ["O", "2a", 0.2087, 0.8007, 0.0108], ["O", "2a", 0.4117, 0.0195, 0.7905], ["N", "2a", 0.0219, 0.8693, 0.1554], ["N", "2a", 0.3872, 0.1647, 0.1117], ["I", "2a", 0.2652, 0.4027, 0.4041]], "relaxed_in": "r²SCAN+rVV10", "starting_structure": "a measured one from the Crystallography Open Database"}, "ground_state": {"method": "r²SCAN+rVV10", "program": "our DFT code", "energy_above_hull_meV_per_atom": 164, "magnetic_order": "none"}, "notes_on_the_results": {"notes": ["What a shell has below the lowest energy that is counted, as in the 2s bands of N, O and F, is left out, so its count can be short. That limit may run through a band here, so the marks and centres of H 1s and N 2p may depend on it."]}, "run_times": {"this_property": ["Our DFT code, r²SCAN+rVV10 single point with density of states (24 atoms, 108 k-points, 624-point k-mesh for the density of states): 57 s on 16 vCPUs (AMD EPYC)."]}}